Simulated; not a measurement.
{"formula": "Co3Ru", "space_group": "P-6m2", "property": "pair of antisites", "of": {"defect": "Co and Ru on each other's sites", "charge": 0}, "method": {"name": "r²SCAN supercell, relaxed in a fixed cell", "program": "dft", "known_error": "It wasn't checked against measurement; in seven tests a larger cell changed it by up to 0.34 eV, and may change it by more where the two atoms aren't neighbours or leave their sites."}, "notes": ["Those differ slightly, which adds to the error of any difference between the runs, and can by itself fail a check.", "Two nearby atoms of unlike elements, from among Co and Ru, were exchanged in an antiferromagnetic supercell of 104 atoms that repeats every 9.3 Å, and all atoms were relaxed in the fixed cell.", "An element's sites are numbered in the order in which the structure lists them.", "The remaining notes are on the crystal's structure and ground state.", "r²SCAN puts the magnetic metals Cr, Fe and Co too low in energy beside many of their compounds, so one that has been made can seem unstable, most of all where that element is among its competing phases.", "r²SCAN can give a metal moments that are too large, or that the real one lacks, and can choose the wrong order."], "caution": "The crystal's structure or ground state is in some doubt; see the notes after the results.", "values": {"energy_to_exchange_two_nearby_atoms_eV": 0.0}, "structure": {"cell": {"a": 2.574, "c": 8.062}, "sites": [["Co", "1a", 0, 0, 0], ["Co", "2h", "1/3", "2/3", 0.2428], ["Ru", "1b", 0, 0, 0.5]], "relaxed_in": "r²SCAN", "starting_structure": "an ordered model of a disordered alloy, made by putting other elements into a structure from the Materials Project or the Crystallography Open Database and relaxing it with the learned potential PET-OMat"}, "ground_state": {"method": "r²SCAN", "program": "dft", "energy_above_hull_meV_per_atom": 150, "magnetic_order": "antiferromagnetic"}, "notes_on_the_results": {"notes": ["The cheapest pair is Co2–Ru (2.55 Å), whose exchange takes 0.00 eV.", "The mean distance to the atoms that were nearest to each site goes from 2.54 to 2.56 Å with Ru on Co2's site (10 Co and 2 Ru) and from 2.56 to 2.54 Å with Co on Ru's site (7 Ru and 5 Co).", "The exchanged atoms' moments: Ru −0.7 μB, against +0.0 on its own site; Co −1.4 μB, against −1.9 on its own site. Each is counted in a sphere whose size follows the atom's shortest bond, so part of a change can come from that. It has a net moment of 0.37 μB.", "A learned potential (PET-OMat) gave DFT its first guesses, and found no other low minimum by pushing the atoms around this pair, leaving aside any in which it goes back. Also relaxed: Co1–Ru (4.03 Å), 0.24 eV higher. That comparison is only on the relaxation's coarser k-points. The calculation didn't finish for a start with other spins, which might be lower.", "The remaining notes are on the crystal's structure and ground state.", "Another structure of this formula, one built by analogy with a form of RuIr₃, in space group I4/mmm, lies 11 meV per atom below the crystal."]}, "run_times": {"this_property": ["The learned potential PET-OMat, relaxations of a supercell with an antisite pair (104 atoms, 2 defect positions): 31 s on 16 vCPUs (AMD EPYC).", "r²SCAN relaxation in a fixed cell, 3 runs (104 atoms, 18 k-points, spin-polarised, 5 steps): 7.3 to 8.6 min each on 16 vCPUs (AMD EPYC), summing to 24 min.", "r²SCAN single point, 2 runs (104 atoms, 18 k-points, spin-polarised): 79 min to 2.3 h each on 16 vCPUs (AMD EPYC).", "r²SCAN single point, 2 runs (spin-polarised): 2.4 min (8 atoms, 2,184 k-points) and 6.8 min (104 atoms, 18 k-points) on 16 vCPUs (AMD EPYC).", "r²SCAN single point (8 atoms, 234 k-points, spin-polarised): 45 s on 4 vCPUs (AMD EPYC).", "r²SCAN single point (104 atoms, 168 k-points, spin-polarised): 32 min on 32 vCPUs (Intel Xeon).", "r²SCAN single point, unfinished (104 atoms, 18 k-points, spin-polarised): 5.0 h on 16 vCPUs (AMD EPYC).", "Together these used 164 vCPU-hours.", "Its runs, timed or not, include those on the perfect crystal."]}}